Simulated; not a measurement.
{"film": "organosilicate glass (SiCOH) with CH₂ as a quarter of its bridges", "guest": "La", "charge": "+1", "method": "Plane-wave PAW DFT in our DFT code, at Γ, in fixed periodic cells with one added atom of the guest. Many starts were proposed by a learned potential, and r²SCAN found every structure here, with a cutoff of 330 eV, coarse grids and a held total spin. Energies are single points at those structures, with a free spin and the program's search for lower electronic states, in r²SCAN, r²SCAN+rVV10 and PBEsol at 570 eV, and in HSE06 and DD-PBE0 at 510 eV. (The cutoffs are smooth, and the program's warnings quote their upper ends, 10% higher.) Another method may prefer another site, spin or path than r²SCAN's. DD-PBE0 is PBE0 with 1/ε∞ of exact exchange, here 0.44. A full shell with a wide gap was tested for a magnetic state only in r²SCAN. There is no spin–orbit coupling, and no thermal or zero-point term. A cell's highest filled and lowest empty Kohn–Sham levels are given where they lie at the guest, shifted for its images, which can put them outside the gap.", "cells": "The film is modelled by 5 periodic cells, with no surface, which were chosen from 12 for a low energy and a wide gap. Each was built from chosen groups, with no dangling bond, by Wooten, Winer and Weaire's bond switching on our own rough springs, at a chosen 1.75 g/cm³, so its chemistry is assumed, and a deposited film has more defects. The learned potential PET-MAD-S 1.6 then relaxed each, with or without a brief anneal, and kept whichever of 50 or more local disturbances lowered it, and r²SCAN+rVV10 relaxed it to zero stress. This record uses 3 of them.", "check_against_measurements": "This film and charge haven't been checked. In the method's main check, which it missed, singly charged ions' barriers in SiO₂ and As₂Se₃ were about a quarter too low. Six looser comparisons were from 56% too low to 31% too high, and four disputed or doubtful measurements were missed by factors of 2 to 9.", "known_errors": "Cells' barriers scatter by a median 21% of their mean. A missed chain leaves a barrier too high, and a missed site too low. Searched twice as hard from another seed, 11 barriers under 2.8 eV moved by a mean of 7% (37% at worst). Higher ones are usually too high: 11 moved by a mean of 12% (39% at worst), mostly downwards. The RPA, at r²SCAN's structures, differed from 113 full shells' barriers by a mean of 4%, and VASP's r²SCAN from 14 barriers by 1%. In cells four times as large, 9 barriers at charge +1 moved by a mean of 1.4%, and 3 other saddles weren't found again. Real films have rarer and deeper traps, and other defects, than a few small cells do.", "film_alone": {"atoms_in_a_cell": {"Si": 32, "C": 16, "O": 48, "H": 32}, "density_g_per_cm3": 1.85, "r²SCAN_permittivity_at_Γ_as_a_median_of_three_cells": {"static": 3.51, "optical": 2.25}, "gap_at_Γ_eV": {"r²SCAN": 5.6, "r²SCAN+rVV10": 5.43, "PBEsol": 5.04, "HSE06": 6.34, "DD-PBE0": 8.67}}, "definitions": "A cell's barrier is the highest top on the lowest chain of hops found that takes the guest from its lowest site to a site at least 10 Å away, and counts from the lowest site. The search, in r²SCAN, pulled the guest from the low sites in many directions, ran elastic bands between some of them, converged the saddles that mattered, and relaxed to both sides of each. The other methods were run only at the first site and r²SCAN's one or two highest tops, so they can miss their own highest. It's that atom's own barrier, with no field and no other defect. The charge is the whole cell's, and the barrier has no correction for its images. The film's strain energy is that of its atoms as they stand, with the guest taken away, over the untouched film. Its lasting change compares the last site with the first, each emptied and relaxed. Two of the film's atoms count as bonded up to 0.33 Å over their covalent radii's sum, unless both are Si, Ge, B or P and they share two or more N, O or C neighbours. A bond is listed as broken or made only if their distance also changes by over 0.5 Å, and a metal's contacts with metals, Si or Ge aren't listed.", "this_charge's_mean_energy_over_the_stablest_at_mid-gap_eV": {"r²SCAN": 0.0, "HSE06": 0.0}, "mean_barrier_eV": {"r²SCAN": 3.03, "r²SCAN+rVV10": 2.99, "PBEsol": 2.71, "HSE06": 3.14, "DD-PBE0": 3.33}, "methods_spread_percent_of_r²SCAN's": 20, "methods_agree_on_the_cells'_order": false, "rates": {"about": "log₁₀ of the rate a second of such a move, from each method's mean barrier, with an assumed prefactor of 10¹³ a second, no field, and the film and the charge unchanged. An error of 0.2 eV is 1.5 powers of ten at 400 °C.", "100 °C": {"r²SCAN": -27.9, "r²SCAN+rVV10": -27.4, "PBEsol": -23.6, "HSE06": -29.4, "DD-PBE0": -32.0, "r²SCAN's_slowest_and_fastest_cells": [-41.3, -20.4]}, "400 °C": {"r²SCAN": -9.7, "r²SCAN+rVV10": -9.4, "PBEsol": -7.3, "HSE06": -10.5, "DD-PBE0": -11.9, "r²SCAN's_slowest_and_fastest_cells": [-17.1, -5.5]}}, "by_cell": {"cell 1": {"search": "8 paths that a learned potential proposed, 194 pulls (23 of them drawing together atoms of the film that had lost a bond) and 10 bands met 136 sites and 45 converged saddles, in 11,948 force calls, of which the last 3,933 gained little or nothing.", "barrier_eV": {"r²SCAN": 2.47, "r²SCAN+rVV10": 2.43, "PBEsol": 2.07, "HSE06": 2.62, "DD-PBE0": 2.92}, "r²SCAN": {"lowest_site": {"film's_bonds_changed": {"broken": {"C–H": 1}}, "neighbours_Å": "H 2.10, O 2.52, C 2.53, O 2.63, O 2.78, O 2.80, H 2.91", "guest's_Bader_charge_e": 2.07, "cell's_moment_μB": 0, "highest_filled_level": {"over_the_film's_valence_edge_eV": 0.33, "share_on_the_guest": 0.13}, "lowest_empty_level": {"over_the_film's_valence_edge_eV": 3.68, "share_on_the_guest": 0.92}, "film's_strain_energy_eV": 5.86, "atoms_within_3.6_Å_of_the_guest_xyz": "H -1.44 -0.78 -1.32; O -0.25 1.65 1.88; C 1.86 1.54 -0.77; O 1.25 -1.37 1.87; O -2.34 1.39 0.56; O 0.56 0.13 -2.74; H 2.67 0.79 -0.80; H 2.10 -1.74 -1.01; Si 1.14 1.66 -2.41; Si -1.89 1.86 2.09; H -3.12 -1.12 -0.81; H 1.10 -3.18 -0.70; C 2.07 -2.71 -0.50; O -0.20 2.61 -2.27"}, "highest_top": {"distance_from_the_lowest_site_Å": 3.9, "film's_bonds_changed_since_then": {"broken": {"Si–C": 1}, "made": {"Si–H": 1}}, "neighbours_Å": "O 2.39, O 2.47, C 2.50, O 2.58, O 2.71, O 2.97, C 3.36", "guest's_Bader_charge_e": 2.13, "cell's_moment_μB": 0, "lowest_empty_level": {"over_the_film's_valence_edge_eV": 3.26, "share_on_the_guest": 0.95}, "film's_strain_energy_eV": 8.14, "atoms_within_3.6_Å_of_the_guest_xyz": "O 0.68 -1.77 1.45; O -1.24 -2.13 -0.25; C -1.25 0.33 2.14; O 2.48 0.05 0.71; O 1.00 1.68 1.89; O 0.47 -0.90 -2.79; H -1.91 1.21 2.06; H -1.83 -0.53 2.47; Si -0.13 -3.08 0.73; Si 2.46 1.62 1.21; Si 0.20 0.81 3.14; H 1.19 -3.03 -0.39; C 2.34 -2.13 -1.12; O 2.40 2.45 -0.18; Si 3.39 -0.76 -0.47; O 1.60 1.89 -2.52"}, "hops": [{"top_eV": 0.8, "neighbours_at_the_top_Å": "H 2.12, O 2.40, O 2.47, O 2.51, C 2.56, O 2.75", "next_site_eV": 0.16, "neighbours_there_Å": "H 2.10, O 2.49, O 2.52, O 2.57, C 2.59, O 2.73, O 3.00", "guest_moves_Å": 3.1, "film's_largest_move_Å": 2.0}, {"top_eV": 1.65, "neighbours_at_the_top_Å": "O 2.38, H 2.39, O 2.48, O 2.53, O 2.55, C 2.56, O 3.16", "next_site_eV": 0.47, "neighbours_there_Å": "O 2.18, O 2.53, O 2.56, C 2.62, O 2.65, O 2.91, O 3.29", "guest_moves_Å": 0.3, "film's_largest_move_Å": 3.2}, {"top_eV": 1.1, "neighbours_at_the_top_Å": "O 2.44, O 2.52, O 2.57, O 2.58, C 2.70, H 2.73, C 2.75, O 2.80, O 3.24", "next_site_eV": 0.23, "neighbours_there_Å": "O 2.49, O 2.57, C 2.61, O 2.64, O 2.65, C 2.79, O 2.83, O 3.25", "guest_moves_Å": 0.4, "film's_largest_move_Å": 2.3}, {"top_eV": 2.47, "neighbours_at_the_top_Å": "O 2.39, O 2.47, C 2.50, O 2.58, O 2.71, O 2.97, C 3.36", "next_site_eV": 0.84, "neighbours_there_Å": "O 2.35, O 2.37, C 2.49, O 2.68, O 2.72, O 2.91", "guest_moves_Å": 0.6, "film's_largest_move_Å": 3.0}, {"top_eV": 2.13, "neighbours_at_the_top_Å": "O 2.13, O 2.51, C 2.60, O 2.67, O 2.72, O 2.76", "next_site_eV": 1.09, "neighbours_there_Å": "O 1.85, O 2.74, O 2.82, O 2.94, O 2.95, O 3.00, O 3.19, O 3.25", "guest_moves_Å": 4.5, "film's_largest_move_Å": 5.3, "lesser_sites_passed": 4}, {"top_eV": 2.24, "neighbours_at_the_top_Å": "O 1.83, H 2.53, O 2.61, H 2.72, O 2.84, O 3.09", "next_site_eV": 1.95, "neighbours_there_Å": "O 1.85, O 2.60, H 2.63, O 2.69, O 3.03, O 3.20", "guest_moves_Å": 3.2, "film's_largest_move_Å": 1.3}], "film's_bonds_changed_at_the_end": {"broken": {"Si–O": 2}, "made": {"Si–Si": 1, "C–H": 1}}, "lasting_change_in_the_film_eV": 0.48}}, "cell 2": {"search": "11 paths that a learned potential proposed, 149 pulls (16 of them drawing together atoms of the film that had lost a bond) and 7 bands met 142 sites and 47 converged saddles, in 11,053 force calls, of which the last 3,808 gained little or nothing.", "barrier_eV": {"r²SCAN": 2.6, "r²SCAN+rVV10": 2.58, "PBEsol": 2.38, "HSE06": 2.61, "DD-PBE0": 2.67}, "r²SCAN": {"lowest_site": {"film's_bonds_changed": {"broken": {"C–H": 1}}, "neighbours_Å": "H 2.07, C 2.51, O 2.61, O 2.89, O 2.90, O 2.92, O 3.25", "guest's_Bader_charge_e": 2.07, "cell's_moment_μB": 0, "highest_filled_level": {"over_the_film's_valence_edge_eV": 0.35, "share_on_the_guest": 0.15}, "lowest_empty_level": {"over_the_film's_valence_edge_eV": 3.55, "share_on_the_guest": 0.95}, "film's_strain_energy_eV": 5.53, "atoms_within_3.6_Å_of_the_guest_xyz": "H -1.82 -0.42 0.90; C 0.28 -2.25 -1.07; O -0.12 0.00 -2.61; H -0.74 -2.51 -0.73; O 2.32 -1.03 1.39; O 2.78 0.64 -0.50; O 1.04 2.08 -1.75; Si 0.30 -1.63 -2.76; O -1.66 2.63 0.96; Si 3.15 0.34 1.06; O 2.39 1.48 1.90; Si 0.26 1.54 -3.13; O -2.86 1.74 -1.12"}, "highest_top": {"distance_from_the_lowest_site_Å": 6.5, "film's_bonds_changed_since_then": {"made": {"C–H": 1}}, "neighbours_Å": "H 2.41, O 2.65, O 2.73, Si 2.74, O 2.85, H 2.87, O 3.02, O 3.08", "guest's_Bader_charge_e": 1.3, "cell's_moment_μB": 0.0, "guest's_Hirshfeld_moment_μB": 0.04, "highest_filled_level": {"over_the_film's_valence_edge_eV": 3.17, "share_on_the_guest": 0.43}, "lowest_empty_level": {"over_the_film's_valence_edge_eV": 4.05, "share_on_the_guest": 0.68}, "film's_strain_energy_eV": 0.81, "atoms_within_3.6_Å_of_the_guest_xyz": "H 2.39 0.27 0.05; O 0.94 -0.65 2.40; O -1.72 -0.03 2.13; Si 1.31 1.01 2.19; C 2.49 1.17 0.74; O -1.58 -2.23 0.81; H -0.35 2.59 1.19; O -3.01 -0.29 0.01; H 2.22 2.06 0.16; O -2.14 1.91 -1.15; C -0.18 2.21 2.22; Si -2.64 -1.09 1.35; Si -3.19 0.65 -1.29; H 1.52 -2.31 -2.16"}, "hops": [{"top_eV": 2.56, "neighbours_at_the_top_Å": "H 2.07, O 2.54, O 2.66, O 2.78", "next_site_eV": 1.01, "neighbours_there_Å": "O 2.10, O 2.48, O 2.81, H 2.92", "guest_moves_Å": 2.3, "film's_largest_move_Å": 3.1, "lesser_sites_passed": 1}, {"top_eV": 2.01, "neighbours_at_the_top_Å": "O 2.66, O 2.75, O 2.85, H 2.92", "next_site_eV": 1.82, "neighbours_there_Å": "O 2.57, O 2.76, O 2.81, O 3.24, O 3.32", "guest_moves_Å": 1.6, "film's_largest_move_Å": 1.4}, {"top_eV": 2.14, "neighbours_at_the_top_Å": "O 2.53, O 2.58, H 2.87, O 3.00, O 3.23", "next_site_eV": 0.58, "neighbours_there_Å": "H 2.05, C 2.51, O 2.60, O 2.84, O 2.86, O 3.24", "guest_moves_Å": 3.0, "film's_largest_move_Å": 2.4, "lesser_sites_passed": 2}, {"top_eV": 1.5, "neighbours_at_the_top_Å": "H 2.02, C 2.40, H 2.69", "next_site_eV": 0.68, "neighbours_there_Å": "H 2.06, O 2.48, C 2.51, H 2.60, H 2.74, H 2.75, O 2.90, O 2.96, O 3.23", "guest_moves_Å": 3.4, "film's_largest_move_Å": 1.7}, {"top_eV": 2.6, "neighbours_at_the_top_Å": "H 2.41, O 2.65, O 2.73, Si 2.74, O 2.85, H 2.87, O 3.02, O 3.08", "next_site_eV": 0.92, "neighbours_there_Å": "H 2.07, C 2.42, O 2.59, H 2.60, H 2.69, H 2.80, O 3.27, O 3.31", "guest_moves_Å": 5.6, "film's_largest_move_Å": 3.7, "lesser_sites_passed": 4}, {"top_eV": 2.07, "neighbours_at_the_top_Å": "H 2.02, C 2.41, H 2.46, H 2.60, H 2.66, O 2.73, H 2.84, H 2.88", "next_site_eV": 2.02, "neighbours_there_Å": "H 2.04, H 2.50, C 2.51, O 2.54, H 2.67, H 2.69, H 2.79", "guest_moves_Å": 2.6, "film's_largest_move_Å": 2.9, "lesser_sites_passed": 1}], "film's_bonds_changed_at_the_end": {"broken": {"C–H": 1}, "made": {"C–H": 1}}, "lasting_change_in_the_film_eV": 4.77}}, "cell 3": {"search": "16 paths that a learned potential proposed, 1313 pulls (149 of them drawing together atoms of the film that had lost a bond) and 27 bands met 418 sites and 112 converged saddles, in 55,349 force calls, of which the last 15,088 gained little or nothing. It had gone on from a lower site that was found after it first ended.", "barrier_eV": {"r²SCAN+rVV10": 3.96, "PBEsol": 3.68, "HSE06": 4.19, "DD-PBE0": 4.41}, "r²SCAN": {"lowest_site": {"film's_bonds_changed": {"broken": {"Si–O": 1, "C–H": 1}, "made": {"Si–H": 1}}, "neighbours_Å": "O 2.14, C 2.50, O 2.58, O 2.63, O 2.68, O 2.81, O 3.19", "guest's_Bader_charge_e": 2.18, "cell's_moment_μB": 0, "highest_filled_level": {"over_the_film's_valence_edge_eV": 0.37, "share_on_the_guest": 0.11}, "lowest_empty_level": {"over_the_film's_valence_edge_eV": 4.15, "share_on_the_guest": 0.9}, "film's_strain_energy_eV": 7.67, "atoms_within_3.6_Å_of_the_guest_xyz": "O -0.04 2.02 0.71; C -1.41 -0.82 1.90; O 0.04 -0.64 -2.50; O 1.93 0.75 -1.63; O 1.09 -1.97 1.46; O -2.22 0.12 -1.72; H -1.44 0.15 2.41; O 2.91 1.12 0.69; Si -0.22 -1.98 2.54; Si 1.50 -0.04 -3.03; Si -1.52 -0.59 -3.03; O 2.96 -1.90 -0.34"}, "highest_top": {"distance_from_the_lowest_site_Å": 5.6, "film's_bonds_changed_since_then": {"made": {"Si–O": 1}}, "neighbours_Å": "O 2.25, O 2.38, O 2.49, O 2.72, O 2.72, O 2.79, H 2.88, O 3.21", "guest's_Bader_charge_e": 2.25, "cell's_moment_μB": 0, "lowest_empty_level": {"over_the_film's_valence_edge_eV": 2.16, "share_on_the_guest": 0.94}, "film's_strain_energy_eV": 10.02, "atoms_within_3.6_Å_of_the_guest_xyz": "O -1.19 -1.88 0.30; O -1.06 -0.82 -1.96; O -1.14 2.17 0.42; O -0.13 1.39 -2.33; O 0.04 0.03 2.72; O 1.18 -2.52 0.10; H 2.76 -0.31 0.76; Si -0.15 -3.00 0.93; O 0.99 2.99 -0.64; O -3.24 0.72 0.12; Si 0.08 3.30 0.69; Si -0.88 0.23 -3.25; Si -2.11 -2.23 -1.52; O 0.16 -2.56 2.45; H 1.88 2.28 2.03"}, "hops": [{"neighbours_at_the_top_Å": "O 2.25, O 2.38, O 2.49, O 2.72, O 2.72, O 2.79, H 2.88, O 3.21", "next_site_eV": 1.43, "neighbours_there_Å": "O 2.11, O 2.40, O 2.41, O 2.62, O 2.67, O 3.08", "guest_moves_Å": 4.5, "film's_largest_move_Å": 6.0, "lesser_sites_passed": 11}, {"top_eV": 3.02, "neighbours_at_the_top_Å": "O 2.20, O 2.26, O 2.47, O 2.50, O 2.86, O 2.92, O 3.10", "next_site_eV": 1.63, "neighbours_there_Å": "O 2.11, O 2.15, O 2.51", "guest_moves_Å": 6.9, "film's_largest_move_Å": 2.1, "lesser_sites_passed": 4}, {"top_eV": 3.68, "neighbours_at_the_top_Å": "O 2.08, O 2.29, O 2.44, H 2.60, H 2.89", "next_site_eV": 2.29, "neighbours_there_Å": "O 2.17, O 2.37, O 2.52, O 2.67, O 2.69, H 2.73, H 2.80, O 2.97, O 3.20", "guest_moves_Å": 3.3, "film's_largest_move_Å": 2.0}, {"top_eV": 3.78, "top_is": "the highest point of a pull or a band, as no saddle converged", "neighbours_at_the_top_Å": "O 2.02, O 2.41, O 2.46, H 2.50, O 2.55, O 2.90, H 2.96, O 3.32", "next_site_eV": 2.49, "neighbours_there_Å": "O 2.12, O 2.21, H 2.60, O 2.76, O 2.80, O 2.81, H 2.94, O 2.98, O 3.30", "guest_moves_Å": 5.6, "film's_largest_move_Å": 1.8, "lesser_sites_passed": 4}, {"top_eV": 3.81, "neighbours_at_the_top_Å": "O 2.06, O 2.49, H 2.65, O 2.65, H 2.81, O 2.84, O 2.85, O 2.89", "next_site_eV": 1.88, "neighbours_there_Å": "O 2.12, O 2.62, O 2.64, O 2.64, O 2.86, H 2.94, Si 2.99", "guest_moves_Å": 0.3, "film's_largest_move_Å": 2.1, "lesser_sites_passed": 2}, {"top_eV": 3.28, "neighbours_at_the_top_Å": "O 1.89, H 2.45, H 2.62, O 2.65, O 2.78, O 2.83, O 2.85, O 2.94", "next_site_eV": 2.48, "neighbours_there_Å": "O 2.15, O 2.19, H 2.53, O 2.54, H 2.55, O 2.67, O 3.06", "guest_moves_Å": 7.6, "film's_largest_move_Å": 6.0, "lesser_sites_passed": 6}], "film's_bonds_changed_at_the_end": {"broken": {"Si–O": 3, "Si–H": 1}, "made": {"Si–Si": 1, "Si–O": 2, "C–H": 1}}, "lasting_change_in_the_film_eV": 2.37}}}, "doubts": ["Some of these results are doubtful; see the notes after them."], "notes_on_the_results": {"doubts": ["In cell 2 the guest leaves the film damaged, so a lower way probably exists, which may be a collective one.", "At the highest top in cell 3, in r²SCAN, r²SCAN+rVV10, PBEsol and HSE06, an electron lies in the film, away from the guest.", "In cell 3 the guest leaves the film damaged, so a lower way probably exists, which may be a collective one."]}, "run_times": ["further relaxations at one charge, in r²SCAN at the searches' cutoff, in our DFT code, 3 runs (129 atoms): 1,294 to 2,919 s each on 8 vCPUs (AMD EPYC, Intel Xeon).", "a stretch of the search for hops, in r²SCAN at the searches' cutoff, in our DFT code, 14 runs (129 atoms): 8 to 8,319 s each on 16 vCPUs (AMD EPYC, Intel Xeon, Intel Xeon 6975P-C).", "searches for saddles and their ends with a learned potential, and not DFT, 8 runs (129 atoms): 265 to 759 s each on one shared H100.", "saddles from proposed paths, in r²SCAN at the searches' cutoff, in our DFT code, 3 runs (129 atoms): 9,272 to 10,375 s each on 8 vCPUs (AMD EPYC 9755, Intel Xeon).", "bands that could complete a lower chain, in r²SCAN at the searches' cutoff, in our DFT code, 3 runs (129 atoms): 81 to 102 s each on one H100.", "single points in r²SCAN, with the search for lower states, in our DFT code, 13 runs (128 to 129 atoms): 110 to 5,197 s each on 8 vCPUs (AMD EPYC, AMD EPYC 9755, AMD EPYC 9845, Intel Xeon).", "single points in r²SCAN, then r²SCAN+rVV10, then PBEsol, with the search for lower states, in our DFT code, 7 runs (129 atoms): 164 to 1,175 s each on 8 vCPUs (AMD EPYC, AMD EPYC 9755, AMD EPYC 9845, Intel Xeon).", "single points in HSE06, then DD-PBE0, with the search for lower states, in our DFT code, 4 runs (129 atoms): 31 to 43 s each on one H100.", "relaxations of the film with the guest taken out, in r²SCAN at the searches' cutoff, in our DFT code, 4 runs (128 atoms): 280 to 609 s each on 4 vCPUs (AMD EPYC, AMD EPYC 9755).", "single points in HSE06, then DD-PBE0, with the search for lower states, in our DFT code, 3 runs (129 atoms): 577 to 2,560 s each on 16 vCPUs (Intel Xeon).", "a stretch of the search for hops, in r²SCAN at the searches' cutoff, in our DFT code, 3 runs (129 atoms): 527 to 1,968 s each on one H100.", "saddles from proposed paths, in r²SCAN at the searches' cutoff, in our DFT code (129 atoms): 88 s on one H100."]}